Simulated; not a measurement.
{"formula": "BaCaMgSbP", "space_group": "Cmc2_1", "property": "point defect", "of": {"defect": "La on Ba's site"}, "method": {"name": "HSE06 supercell at one k-point, with the atoms held where r²SCAN+rVV10 left them after a search in PBEsol, and corrected for its size", "program": "VASP 6.6.1, with our DFT code for the band gap and the permittivities, and pydefect 0.10.1 for the correction"}, "notes": ["Charges from +1 to −1 were calculated, in a supercell of 50 atoms whose images lie 11.8 Å apart. There, at one mean-value k-point, away from Γ, VASP relaxed ten defect structures with PBEsol, and then, with r²SCAN+rVV10, the best at each charge that the defect held. A relaxation stops, often at its first step in the second functional, once it is predicted to gain under 4 meV more in the first or 8 meV in the second, and that gain is counted. One that runs out of steps may have up to 50 meV left. The size correction (after Kumagai and Oba) uses a static permittivity of 13.8 to 16.6 by axis.", "Only the nearest neighbours are listed, so longer bonds may be left out.", "A shallow level's depth isn't the hybrid's own, since the model takes its mass and permittivity from the study in r²SCAN.", "The remaining notes are on the crystal's structure and ground state.", "Without spin–orbit coupling, a narrow gap in r²SCAN+rVV10 of a compound of Sb, Te, Hg or Tl can be too wide as well as too narrow."], "caution": "Some of these results are doubtful; see the notes after them.", "structure": {"cell": {"a": 4.514, "b": 17.364, "c": 7.668}, "sites": [["Ba", "4a", 0, 0.2166, 0], ["Ca", "4a", 0, 0.0333, 0.3654], ["Mg", "4a", 0, 0.4073, 0.1951], ["Sb", "4a", 0, 0.4344, 0.5741], ["P", "4a", 0, 0.1574, 0.6087]], "relaxed_in": "r²SCAN+rVV10", "starting_structure": "a calculated one from the Open Quantum Materials Database"}, "values": {"host_band_gap_eV": 1.3, "stable_charges": [1, 0], "transition_levels": [{"charges": "+1/0", "above_valence_band_eV": 1.28, "below_conduction_band_eV": 0.02, "kind": "shallow donor"}]}, "ground_state": {"method": "r²SCAN+rVV10", "program": "our DFT code", "energy_above_hull_meV_per_atom": 21, "magnetic_order": "none"}, "notes_on_the_results": {"notes": ["VASP then ran HSE06 on two of the defect's structures and on the perfect cell, with the atoms held. Those are the states that were stable in r²SCAN or might become so, with any other spin that lay lowest in PBEsol but that neither of the two could hold, and the hybrid hasn't tested any other charge. The valence-band top is the perfect cell's highest level, moved by r²SCAN's step from its k-point to the true top, and the gap of 1.3 eV is HSE06's by our DFT code. These values leave out spin–orbit coupling, which narrows the ground state's gap by 0.08 eV.", "As the Fermi level rises through the gap, the defect's charge goes from +1 to 0. (+1/0) is shallow: no deeper state of its electron was found, and a hydrogen-like model with a calculated band mass of 0.35 free-electron masses binds it by roughly 0.02 eV. No negative state was found to be stable in the gap.", "Counting from the valence-band top, the study from r²SCAN+rVV10's energies, in the same gap, has (+1/0) shallow, about 0.02 eV from the conduction-band bottom by a hydrogen-like model.", "At a charge of +1, it has 3 P at 2.92 to 3.09 Å, 2 Sb at 3.36 Å and 1 Mg at 3.64 Å, where Ba had 3 P at 3.17 to 3.25 Å, 2 Sb at 3.51 Å and 1 Mg at 3.63 Å.", "Where La has a partly filled d or f shell, its levels are less sure, since its structures and spins come from semilocal functionals, and a hybrid too can misplace such a shell. At a charge of −1 the extra electrons spread widely from each of the search's usual starting structures that settled in PBEsol, whose conduction band lies too low. So four distorted starting structures were relaxed again at a k-point where that band lies 0.14 eV higher. None gave a settled structure with those electrons localised in the gap. A DX centre isn't ruled out."], "on_the_method": {"known_error": "Twenty donors' levels were 0.13 eV from measured ones on average, but the eight deeper than 0.1 eV were 0.3 off and the worst 1.2."}}, "run_times": {"this_property": ["Our DFT code, r²SCAN single point, 2 runs (10 atoms): 9 s (36 k-points) and 18 s (160 k-points) on 4 vCPUs (AMD EPYC).", "Our DFT code, r²SCAN single point with band energies, 2 runs (10 atoms, 36 k-points): 15 s (bands at 17 k-points) and 26 s (bands at 62 k-points) on 4 vCPUs (AMD EPYC).", "Our DFT code, HSE06 single point with band energies (10 atoms, 48 k-points, bands at 1 k-point): 1.9 min on 16 vCPUs (Intel Xeon).", "Our DFT code, r²SCAN single point with band energies (10 atoms, 80 k-points, bands at 4 k-points): 23 s on 4 vCPUs (Intel Xeon).", "Our DFT code, r²SCAN DFPT Γ-point phonons, permittivity and Born charges with their ground state (10 atoms, 80 k-points, 270-point k-mesh for the density and further k-points of its own for the field's response): 2.5 min on 16 vCPUs (Intel Xeon).", "pydefect, finite-size charge corrections, 11 runs: 1 to 3 s each on 4 vCPUs (AMD EPYC), summing to 20 s.", "Its runs, timed or not, include those on the perfect crystal, and the semilocal search for the defect's structures."]}}